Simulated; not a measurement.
{"formula": "Nb2PtGa", "space_group": "P4/mmm", "property": "optical response and colour of a metal", "method": {"name": "r²SCAN", "program": "dft", "known_error": "In our tests on 21 metals, its reflectance near 633 nm missed the measured one by 4 percentage points in the median, but by 19 to 28 in copper, TiN and AuAl₂, and in an earlier test by 38 in VN."}, "notes": ["The spectrum is that of independent particles, without local fields or spin–orbit coupling. The free electrons' damping isn't calculated, but taken as 0.1 eV. The transitions between bands are smeared by 0.1 eV, and their lifetimes, which would smooth peaks and dips, are left out.", "A reflectance is a flat surface's at normal incidence, and the colour is that of its mirror reflection in daylight. They and ε are means over polarisations. The film is free-standing and has that mean ε, and the sunlight is AM1.5G. The sphere is far smaller than the wavelength, and a value for a range is a mean over photon energy.", "The lowest plasmon is taken as the first energy at which ε₁ rises through zero with an ε₂ under 2, or under 5 if that zero is sharp. The strongest peak of energy loss can lie far higher. Over 8 eV ε₁ often grazes zero, so the plasmon can be many eV wide, and another zero could have counted. Its energy hasn't been tested against measurement."], "values": {"unscreened_plasma_energy_of_free_electrons_eV": 5.85, "least_unscreened_plasma_energy_over_polarisations_eV": 4.84, "polarisation_of_plasmon_and_onset": "across c", "lowest_plasmon_eV": 14.71, "interband_onset_eV": null, "reflectance_percent": {"450 nm": 58, "550 nm": 60, "633 nm": 63, "650 nm": 64}, "permittivity_at_633_nm": {"ε1": -8.0, "ε2": 22}, "interband_ε2": {"0.5 eV": 106, "0.75 eV": 75, "1 eV": 41, "1.25 eV": 28, "1.5 eV": 27, "2 eV": 21, "3 eV": 10, "5 eV": 9.4}, "plasmonic_quality_−ε1/ε2_at_633_nm": 0.37, "colour_CIELAB": {"L*": 82, "a*": -1, "b*": 3, "C*": 3}, "sunlight_absorbed_by_an_opaque_piece_percent": 33, "daylight_through_a_10_nm_film_percent": 20, "width_of_hyperbolic_range_eV": 0.0, "absorption_of_a_small_sphere_in_water_um2_per_um3": {"400 to 700 nm": 16, "700 to 1350 nm": 3.8}, "mean_interband_ε2_from_800_to_2500_nm": 52}, "structure": {"cell": {"a": 3.909, "c": 4.256}, "sites": [["Nb", "2e", 0, 0.5, 0.5], ["Pt", "1a", 0, 0, 0], ["Ga", "1c", 0.5, 0.5, 0]], "relaxed_in": "r²SCAN", "starting_structure": "a calculated one from the Alexandria database"}, "ground_state": {"method": "r²SCAN", "program": "dft", "energy_above_hull_meV_per_atom": 91, "magnetic_order": "none"}, "notes_on_the_results": {"notes": ["The free electrons' plasma energy is 5.85 eV (6.3 across c and 4.8 along c). The plasmon is given for light polarised across c, where the crystal conducts best. That polarisation's ε₁ first rises through zero at 3.20 eV, but with an ε₂ of 11 that is too damped to count as a plasmon. The lowest zero that is sharp, or has little loss, is the plasmon at 14.71 eV.", "Up to 8 eV, the mean ε₂ of the transitions between bands has local peaks of 16 at 4.3 eV and 12 at 6.0 eV. For light polarised across c, the ε₂ of the transitions between bands is already over 1 at 0.3 eV, the lowest energy that is looked at, so no onset is given. A clear window, in which it stays under 1 just above the plasmon, is looked for only where the plasmon lies under 5 eV.", "At 633 nm, depending on the polarisation, it reflects 66% across c and 57% along c, a contrast of 9 points.", "The absorption of a small sphere of it in water has no strong, clear peak between 0.5 and 5 eV, but rises to 50 μm² per μm³ by 5 eV. The sphere's plasmon needs ε₁ near −3.5 and a small ε₂.", "From 4.62 eV to 6.46 eV, ε₁ is negative for one polarisation and positive for another, and that is the widest of several such stretches. But to count as hyperbolic it has to be larger in size than ε₂ in both, and no such range is 0.05 eV wide. Within that stretch it comes nearest at 6.03 eV, where ε is −3.5 + 13i across c and 3.0 + 11i along c."]}, "run_times": {"this_property": ["r²SCAN single point with independent-particle optics (4 atoms, 896 k-points, 448-point k-mesh for the optics, 66 bands, k·p interpolation between the k-points): 43 s on 4 vCPUs (Intel Xeon)."]}}